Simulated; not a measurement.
{"formula": "Sc5MgZn4", "space_group": "P4/mmm", "property": "plasma frequency and Fermi velocity", "method": {"name": "r²SCAN", "program": "The DFT code and BoltzTraP2 26.3.1", "known_error": "In our tests on 28 metals, its plasma frequencies missed the measured ones by 13% in the median and were mostly too high, most of all in the magnets Fe and FeSn, at 1.7 and 2.6 times the measured."}, "notes": ["BoltzTraP2 interpolated the bands from 288 irreducible k-points. The sums over the Fermi surface are at 300 K, without spin–orbit coupling. The plasma frequency is Drude's, unscreened. All electrons are taken to have one mean free path λ, which isn't calculated. Correlations that make electrons heavier are left out."], "structure": {"cell": {"a": 3.339, "c": 17.448}, "sites": [["Sc", "1a", 0, 0, 0], ["Sc", "2g", 0, 0, 0.1904], ["Sc", "2g", 0, 0, 0.3789], ["Mg", "1d", 0.5, 0.5, 0.5], ["Zn", "2h", 0.5, 0.5, 0.0956], ["Zn", "2h", 0.5, 0.5, 0.2862]], "relaxed_in": "r²SCAN", "starting_structure": "a calculated one from the Alexandria database"}, "values": {"plasma_frequency_eV": 3.42, "rms_fermi_velocity_1e5_m_per_s": 3.21, "resistivity_times_mean_free_path_1e-16_ohm_m2": 15.1, "lowest_plasma_frequency_eV": 3.16, "highest_plasma_frequency_eV": 3.55, "resistivity_times_mean_free_path_along_best_axis_1e-16_ohm_m2": 13.8, "resistivity_times_mean_free_path_along_worst_axis_1e-16_ohm_m2": 18.8}, "ground_state": {"method": "r²SCAN", "program": "dft", "energy_above_hull_meV_per_atom": 4, "magnetic_order": "none"}, "notes_on_the_results": {"notes": ["The plasma frequency is 3.55 eV in the ab plane and 3.16 along c, with a root mean square of 3.42. On their own k-mesh, these sums have 0.85 states per eV and atom at the Fermi level.", "The resistivity times λ is 13.8 × 10⁻¹⁶ Ω m² in the ab plane and 18.8 along c, with a harmonic mean of 15.1."]}, "run_times": {"this_property": ["r²SCAN single point with band energies (10 atoms, 288 k-points, bands at 56 k-points): 17 s on 4 vCPUs (AMD EPYC).", "r²SCAN single point with band energies, 4 runs (10 atoms, 288 k-points): from 12 s (bands at 288 k-points) to 18 s (bands at 320 k-points) on 16 vCPUs (AMD EPYC), summing to 60 s.", "BoltzTraP2, band interpolation and Boltzmann transport, 3 runs (10 atoms, 9 bands): from 5 s (56 irreducible k-points) to 6 s (288 irreducible k-points) on 4 vCPUs (AMD EPYC), summing to 17 s.", "Together these used 18 vCPU-minutes."]}}